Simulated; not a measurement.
{"step": "N2H4* → 2 NH2*", "covered_by": "PhMe*, 2 in the cell, or 1.1 a nm²", "abbreviations": {"PhMe": "toluene, C7H8"}, "face": "Mo(110)", "about": "Part of a network of reactions for the thermal atomic layer deposition of Mo on itself. The slab was cut from the crystal at rev-vdW-DF2's lattice (a = 3.149 Å), and is 6.7 Å thick, with its lowest 50% of atoms held. In rev-vdW-DF2's tests of this slab with Cl, CO and an adatom, a finer k-mesh than the energies' moved an energy of adsorption by up to 0.03 eV (1.5%), a wider cell (where the site was the same) by 0.02 eV (0.8%), and more held layers by 0.02 eV (0.9%), where the percentages are of those energies' mean size. ", "method": "Plane-wave PAW DFT in our DFT code. rev-vdW-DF2 made the structures and vibrations, from starts that learned potentials proposed, and r²SCAN+rVV10, optB88-vdW and RPBE are single points on those structures. optB88-vdW is close kin to rev-vdW-DF2, so their agreement shows little. RPBE has no dispersion, so it binds large fragments too weakly, to the slab and to each other. A star marks what is adsorbed. Energies are electronic, with no zero-point energy unless they say so. PET-MAD ran with D3 dispersion. The slab is Mo100, with its lowest 50 atoms held, in a cell of 1.75 nm² by 25 Å, with a dipole correction. Its k-mesh is 2×2 shifted for structures and 3×3 for energies, which are extrapolated from a Gaussian smearing of 0.2 eV. Each energy had a search for lower electronic states. rev-vdW-DF2's also tested for a magnet, and the other methods have spin only where it found one. In a bond or a structure the slab's atoms are marked (s) and the layer's (l), and z is from the slab's highest atom under the layer alone. Atoms count as bonded within 1.22 times the sum of their covalent radii plus 0.1 Å, and hollows of different stacking aren't told apart. Wavenumbers are with the slab held still, so by the reduced mass the stretch of a bond to one of its atoms is too low, by up to about half where that atom is much the lighter. The layer is held still too, so the stretch of a heavy atom's bond to one of its light atoms can be several times too low. The layer's copies are spectators, and whatever the equation names is added to them. Every structure has that same count, which stay whole on the slab but are arranged anew, and its energy is taken against the layer alone, as its own search arranged it, which needn't be the lowest way. What is added can squeeze the spectators into the rest of a small cell, which can cost more than on a wide face at this coverage. Only a metal atom that is added, bare or in a complex, may bond to spectators, and not if one of its ligands is their like. Any other bond to one counts as another species, and so as another step. Whether such a layer would form, or last at a process's temperature, isn't tested here. Each reactant and product is at its lowest found, in a cell of its own with the whole layer.", "the_layer_alone_in_rev-vdW-DF2": {"copies_by_their_bonds": {"C to 1 Mo (×3); C to 2 Mo (×2); C to 3 Mo": 2}}, "search": "The learned potential PET-MAD began 18 scans and 40 guesses with the bonds half made, tried tops in 112 further arrangements of the spectators, and refined the lowest. DFT tried 3 of its lowest paths, and a lower one may exist. Moves between sites, of the spectators too, are taken to be faster than the step.", "known_errors": ["Against 15 barriers of small molecules on Ru, Rh, Ir and NiAl, derived from measurements (three are those of functionals that match molecular beams, one of them RPBE), the mean absolute error was 0.41 eV (46% of the mean size) in rev-vdW-DF2, 0.50 (55%) in r²SCAN+rVV10, 0.35 (39%) in optB88-vdW and 0.16 (18%) in RPBE. On average rev-vdW-DF2 put the 7 from the gas 0.56 eV (77%) too low, the 5 splittings on the surface 0.29 eV (31%) too low and the 3 recombinations 0.28 eV (22%) too high. In rev-vdW-DF2, 29 differences between them of over 0.2 eV (0.87 on average) were 58% off, and 86% had the right sign. So rev-vdW-DF2 missed our pass mark (0.2 eV and 25%, with differences under 50% off and 85% right in sign). RPBE met it. Trends between faces are barely tested. No measured case had a halogen, a precursor or a large ligand, or was on Mo or a silicide.", "That check is of clean faces. Among spectators only two values were checked, water's binding among O on Ru and CO's barrier to burning among O on Rh (with 0.44 of a layer, against the measured 0.5), and the mean absolute error was 0.18 eV (20% of the mean size) in rev-vdW-DF2, 0.33 (37%) in r²SCAN+rVV10, 0.18 (21%) in optB88-vdW and 0.27 (30%) in RPBE. These are too few for a pass.", "A lower arrangement may exist. A fragment that is no step's reactant has seldom had such a start.", "Of 161 random states and tops on covered faces, a search twice as long from another seed found one lower by over 0.1 eV for 29 (18%), by 1.12 eV at most, and only a higher one for 25. It found one for 1 of the 2 that had none.", "In 14 random cases with no spin in the narrower cells, VASP's r²SCAN+rVV10 gave the saddles' heights over their two ends within 0.008 eV of this program's on average (1.0% of their mean size), and 0.04 eV at worst."], "outcome": "The top is a saddle that was converged on DFT's forces, with a negative curvature along its mode. DFT relaxations from its two sides gave the structures before and after it. Those could stop at 0.05 eV/Å, so either may be a shelf and no true minimum.", "top_above_the_reactants_eV": {"covered": {"rev-vdW-DF2": 0.27, "r²SCAN+rVV10": 0.37, "optB88-vdW": 0.23, "RPBE": 0.31, "range": "0.14 eV, 47% of their mean size (0.14 eV without RPBE)"}, "clean": {"rev-vdW-DF2": 0.28, "r²SCAN+rVV10": 0.39, "optB88-vdW": 0.24, "RPBE": 0.27}}, "top_above_the_free_molecule_eV": {"covered": {"rev-vdW-DF2": -1.25, "r²SCAN+rVV10": -1.27, "optB88-vdW": -1.28, "RPBE": -0.4, "range": "0.88 eV, 84% of their mean size (0.03 eV without RPBE)", "signs": "agree"}, "clean": {"rev-vdW-DF2": -1.45, "r²SCAN+rVV10": -1.49, "optB88-vdW": -1.47, "RPBE": -0.64}}, "top_above_the_products_eV": {"covered": {"rev-vdW-DF2": 2.97, "r²SCAN+rVV10": 3.2, "optB88-vdW": 2.99, "RPBE": 2.93, "range": "0.27 eV, 9% of their mean size (0.23 eV without RPBE)"}, "clean": {"rev-vdW-DF2": 2.93, "r²SCAN+rVV10": 3.17, "optB88-vdW": 2.94, "RPBE": 2.84}}, "reaction_energy_eV": {"covered": {"rev-vdW-DF2": -2.69, "r²SCAN+rVV10": -2.84, "optB88-vdW": -2.75, "RPBE": -2.62, "range": "0.22 eV, 8% of their mean size (0.15 eV without RPBE)", "signs": "agree"}, "clean": {"rev-vdW-DF2": -2.65, "r²SCAN+rVV10": -2.78, "optB88-vdW": -2.7, "RPBE": -2.57}}, "rise_of_the_top_from_the_clean_face_eV": {"rev-vdW-DF2": 0.2, "r²SCAN+rVV10": 0.22, "optB88-vdW": 0.19, "RPBE": 0.24, "range": "0.05 eV, 24% of their mean size (0.03 eV without RPBE)", "signs": "agree"}, "rates": {"about": "By transition-state theory, at kT/h over the highest in free energy of the top and the two sides, with no tunnelling, diffusion or count of equivalent paths. Where two fragments meet, a constant is per site, and is to be multiplied by both coverages. The adsorbate's atoms vibrate harmonically on a rigid slab, with imaginary modes and those under 50 cm⁻¹ raised to that, which understates the entropy of what is loosely bound. They leave out the layer's own vibrations and the entropy of its arrangements.", "°C": [200, 300, 400], "forward": {"rev-vdW-DF2_zero_point_change_to_the_top_eV": -0.1, "rev-vdW-DF2_prefactor_over_the_top_at_300_°C_per_s": "1.6e+13", "log10_rate_constant_per_s": {"rev-vdW-DF2": [11.3, 11.7, 12.0], "r²SCAN+rVV10": [10.3, 10.8, 11.3], "optB88-vdW": [11.7, 12.0, 12.3], "RPBE": [10.9, 11.4, 11.7], "range": [1.4, 1.2, 1.0], "range_without_RPBE": [1.4, 1.2, 1.0]}}, "backward": {"rev-vdW-DF2_zero_point_change_to_the_top_eV": -0.01, "rev-vdW-DF2_prefactor_over_the_top_at_300_°C_per_s": "1.7e+13", "log10_rate_constant_per_s": {"rev-vdW-DF2": [-18.3, -12.8, -8.9], "r²SCAN+rVV10": [-20.9, -14.9, -10.7], "optB88-vdW": [-18.6, -13.0, -9.1], "RPBE": [-17.9, -12.5, -8.6], "range": [3.0, 2.4, 2.1], "range_without_RPBE": [2.6, 2.1, 1.8]}}, "from_the_gas": {"about": "Of an ideal gas that is trapped at every collision, and then either leaves or takes this step, on 15 sites a nm². It assumes a free way to where the path begins, which may be a ready hole in the layer, so the real chance may be orders of magnitude lower.", "collisions_per_site_and_s_at_10_Pa": [14000.0, 13000.0, 12000.0], "log10_chance_per_collision_if_the_way_in_is_free": {"rev-vdW-DF2": [0.0, 0.0, 0.0], "r²SCAN+rVV10": [0.0, 0.0, 0.0], "optB88-vdW": [0.0, 0.0, 0.0], "RPBE": [-0.1, -0.3, -0.6], "range": [0.1, 0.3, 0.6], "range_without_RPBE": [0.0, 0.0, 0.0]}}}, "in_rev-vdW-DF2": {"apart": {"N2H4*": "N to 1 Mo (×2)", "NH2*": "N to 2 Mo"}, "along_the_path": {"before": {"eV_against_the_top_on_the_structures_mesh": -0.2, "parting_N1–N4_Å": 1.48, "bonded": "N to 1 Mo (×2)"}, "top": {"eV_against_the_top_on_the_structures_mesh": 0.0, "parting_N1–N4_Å": 1.76, "bonded": "N to 1 Mo (×2)"}, "after": {"eV_against_the_top_on_the_structures_mesh": -2.36, "parting_N1–N4_Å": 4.03, "bonded": "N to 2 Mo; N to 1 Mo"}}, "at_the_top": {"bonds_to_the_slab_Å": {"N1–Mo(s)": [2.17], "N4–Mo(s)": [2.18]}, "own_bonds_Å": {"N1–H2": 1.03, "N1–H3": 1.03, "N1–N4": 1.76, "N4–H5": 1.03, "N4–H6": 1.03}, "bader_charge_e": -0.22, "bader_charges_e": {"N1": -0.84, "H2": 0.36, "H3": 0.36, "N4": -0.83, "H5": 0.36, "H6": 0.36}, "work_function_eV": {"the_layer_alone": 3.99, "with_it": 3.55}, "wavenumbers_cm-1": "570i 108 115 155 374 382 472 485 847 921 928 946 1425 1452 3273 3279 3390 3392", "to_the_nearest_spectators_Å": ["H2–H(l) 2.82", "N4–H(l) 3.48"], "structure_Å": "N1 0.00 0.00 2.10; H2 -0.29 -0.78 2.71; H3 -0.21 0.89 2.56; N4 1.76 -0.04 2.10; H5 1.96 -0.90 2.62; H6 2.05 0.78 2.66; Mo(s) -0.50 -0.04 -0.02; Mo(s) 2.28 -0.09 -0.02; H(l) 0.46 -3.49 2.83; H(l) 5.23 -0.29 2.15"}}, "notes": ["Some of the clean face's values are from a cell of another width."], "doubts": ["The barrier to getting through the layer from the gas has no estimate here, and may be what limits this step."], "run_times": ["a search for a fragment's layers with the learned potential PET-MAD (175 atoms): 1,630 s on 16 vCPUs (AMD EPYC).", "anneals by molecular dynamics, and relaxations with a learned potential, and not DFT (130 atoms): 56 s on one shared H100.", "relaxations with a learned potential, and not DFT (130 atoms): 2 s on one shared H100.", "rev-vdW-DF2 relaxation of a slab in our DFT code, 4 runs (130 atoms): 280 to 447 s each on 16 vCPUs (AMD EPYC).", "rev-vdW-DF2 single point on a slab in our DFT code, with a search for lower electronic states, 3 runs (130 to 136 atoms): 67 to 1,033 s each on 16 vCPUs (AMD EPYC, Intel Xeon).", "a search for a fragment's poses with the learned potential PET-MAD (106 atoms): 119 s on 16 vCPUs (AMD EPYC).", "a search for a step's saddles with the learned potential PET-MAD, 2 runs (106 to 136 atoms): 995 to 2,666 s each on 16 vCPUs (Intel Xeon).", "a search for a fragment's poses among spectators with the learned potential PET-MAD (136 atoms): 541 s on 16 vCPUs (Intel Xeon).", "rev-vdW-DF2 search for a saddle and its ends in our DFT code, with the learned potential PET-MAD choosing the steps (136 atoms): 3,750 s on 16 vCPUs (Intel Xeon).", "r²SCAN+rVV10 single point on a slab in our DFT code, with a search for lower electronic states, 2 runs (130 to 136 atoms): 367 to 385 s each on 16 vCPUs (AMD EPYC, Intel Xeon).", "optB88-vdW single point on a slab in our DFT code, with a search for lower electronic states, 2 runs (130 to 136 atoms): 108 to 246 s each on 16 vCPUs (AMD EPYC, Intel Xeon).", "RPBE single point on a slab in our DFT code, with a search for lower electronic states, 2 runs (130 to 136 atoms): 106 to 120 s each on 16 vCPUs (AMD EPYC, Intel Xeon).", "rev-vdW-DF2 force constants of an adsorbate by finite differences in our DFT code (136 atoms): 1,593 s on 16 vCPUs (Intel Xeon)."]}